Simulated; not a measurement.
{"formula": "NaNp2F8", "space_group": "P-1", "property": "magnetic ground state among collinear orders", "method": {"name": "r²SCAN+U (U = 1 eV on Np)", "program": "dft", "known_error": "Our tests don't give its error for the magnetic order of a compound of Np or Pu, and it can choose the wrong order, or give one to a crystal that really has none."}, "notes": ["The moments are spins alone, and a site's is that within a sphere whose radius is about 0.4 of its atom's shortest bond.", "The values with spin–orbit coupling rest on a further run, with no atom moved and the spins started along c. All the others leave it out. A small change in an actinide's spin doesn't show that the coupling matters little.", "The polarisation is averaged over about 0.1 eV.", "The moments on neptunium are the spins alone, without the orbital moment, which opposes the spin and is usually as large or larger. The real moments on neptunium, and their order, may be quite different, or they may vanish."], "caution": "Some of these results are doubtful; see the notes after them.", "values": {"magnetic_order": "ferromagnetic", "kind_of_order_is_decided_in_this_method": false, "net_moment_μB_per_formula_unit": 7.0, "magnetisation_T": 0.53, "site_moments_μB": {"Np": 3.06}, "spin_polarisation_at_fermi_level_percent": 100, "whole_band_gap_of_the_insulating_spin_eV": 6.61, "with_spin_orbit": {"sizes_of_spin_moments_μB": {"Np": 2.93}, "net_spin_moment_μB_per_formula_unit": 6.75}, "without_it_on_the_same_k_points": {"sizes_of_spin_moments_μB": {"Np": 3.06}, "net_spin_moment_μB_per_formula_unit": 7.0}, "list_of_orders": [{"order": "spins opposed in none of the Np–Np pairs at 3.94 Å, none at 4.12 Å and all at 4.18 Å", "energy_meV_per_magnetic_atom": -0.8}, {"order": "parallel spins", "energy_meV_per_magnetic_atom": 0}, {"order": "spins opposed in none of the Np–Np pairs at 3.94 Å, all at 4.12 Å and none at 4.18 Å", "energy_meV_per_magnetic_atom": 0.3}, {"order": "spins opposed in none of the Np–Np pairs at 3.94 Å, all at 4.12 Å and all at 4.18 Å", "energy_meV_per_magnetic_atom": 0.4}, {"order": "spins opposed in all of the Np–Np pairs at 3.94 Å, none at 4.12 Å and none at 4.18 Å", "energy_meV_per_magnetic_atom": 0.6}]}, "structure": {"cell": {"a": 4.124, "b": 6.486, "c": 6.637, "alpha": 67.78, "beta": 72.36, "gamma": 77.01}, "sites": [["Na", "1a", 0, 0, 0], ["Np", "2i", 0.4076, 0.3223, 0.3217], ["F", "2i", 0.0037, 0.2007, 0.2258], ["F", "2i", 0.1938, 0.5084, 0.6028], ["F", "2i", 0.3872, 0.6753, 0.0624], ["F", "2i", 0.4469, 0.0657, 0.6665]], "relaxed_in": "r²SCAN+U (U = 1 eV on Np)", "starting_structure": "a calculated one from the Alexandria database"}, "ground_state": {"method": "r²SCAN+U", "program": "dft", "energy_above_hull_meV_per_atom": 40}, "notes_on_the_results": {"notes": ["By their coarse meshes of k-points, the list's energies can be several meV off.", "The crystal's relaxation began in space group C2/m with 11 atoms in the primitive cell, and didn't keep that symmetry.", "The magnetic order is undecided, since the lowest states are too close to rank with confidence. One of them has opposed spins and no net moment, and the values are for another.", "This is the lowest state found from 17 collinear starts. The list's distances and energies, per Np, are from rougher runs with fewer k-points, on the structure relaxed from parallel spins. The differences below zero are too small for those runs to tell, and the lowest had no final run. The list leaves out further states, from +1.7 up.", "The electrons with a U may settle in several states, and this is the lowest that a search found in this cell. The orbitals with a U have less symmetry than the starting structure, and the atoms were free to follow. An order of f orbitals can distort a crystal far more here than it really does.", "The ground state's Fermi level lies about 0.1 eV above a gap of about 0.8 eV, with 1 electron between them for every 11 atoms, and about 0.1 eV below a gap of about 1.6 eV, with 1 hole between them for every 11 atoms. It is a half-metal, with its gap in the minority spin.", "The crystal comes out as a metal with its U, which suits insulators: a U favours moments, and an order of charges or orbitals that would open a gap can be missed."]}}